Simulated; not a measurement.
{"property": "migration barrier of a dopant or an impurity", "host": "Ag", "host_structure": "fcc", "guest": "Zn", "defect": "Zn on a site of Ag, paired with a vacancy of Ag", "definition": "The highest point of the lowest path that was found on which the guest can travel without end in at least one direction, counted from the defect's lowest form (a form is a relaxed local minimum). As for diffusion in equilibrium, the path needn't pass through that form, though a guest that starts there has to get out of it first. Only paths on which the vacancy stays within 4.2 Å of the guest's site count, so the path has any way that the vacancy needs round the guest as well as their exchange. It leaves out the energy to form the vacancy.", "method": "Plane-wave PAW DFT in our DFT code, on the host's r²SCAN lattice, with the supercell fixed and all atoms free. Forms were relaxed from many starts and joined by climbing-image elastic bands, in r²SCAN at 420 eV, in 108 sites with 2×2×2 k-points. In all it took 7 relaxations and 9 bands in r²SCAN. r²SCAN's barrier is from single points on the deciding structures, at 520 eV with 4×4×4 k-points. It has no spin polarisation. There is no zero-point, thermal, spin–orbit or added dispersion term.", "known_errors": "r²SCAN missed 10 measured activation energies of solutes in Cu and Al by 0.23 eV on average (at worst 0.56 too low). No other host was checked. The search can miss a lower form or path. A second one, with other random starts and twice the effort, moved 3 of 97 barriers by over 0.1 eV. VASP, on the same structures, came within 0.02 eV of 18 r²SCAN barriers of closed-shell defects in hosts with a gap, on average, and 0.11 at worst.", "migration_barrier_eV": {"r2SCAN": 0.5}, "r2SCAN_barrier_is_for_travel": "in all three dimensions", "highest_hop_in_which_the_guest_moves": {"top_over_the_lowest_form_eV": {"r2SCAN": 0.37}, "top_over_its_own_lower_end_in_r2SCAN_as_relaxed_eV": 0.36}, "diffusion_by_thermal_vacancies": {"about": "The activation energy is the formation energy, less the binding (positive if they attract), plus the migration barrier, all in r²SCAN.", "r2SCAN_vacancy_formation_eV": 0.86, "r2SCAN_binding_of_the_lowest_pair_eV": 0.04, "r2SCAN_activation_energy_eV": 1.32}, "directions": {"about": "These are r²SCAN's as relaxed, and those by extent count from form A. Directions and planes are in the conventional cell, and stand for their equivalents, which together may span more dimensions than one path does. All but the lowest had a lighter search, and so are upper bounds.", "r2SCAN_barriers_by_extent_of_travel_eV": {"in all three dimensions": 0.46}}, "path": {"about": "Structures and energies here are r²SCAN's as relaxed, before the final single points, and energies count from form A. A letter stands for all of a form's copies by symmetry, and a hop may be taken either way. Up to five of the lowest forms are listed, with those on the path. Other atoms than those named may lie well off their sites.", "forms": {"A": {"r2SCAN_energy_eV": 0.0, "is": "Zn on a site of Ag, with a site of Ag empty 4.1 Å from its own. Nearest to the guest are 12 Ag at 2.85 to 2.88 Å."}, "B": {"r2SCAN_energy_eV": 0.0, "is": "Zn on a site of Ag, with a site of Ag empty 2.9 Å from its own. Nearest to the guest are 11 Ag at 2.82 to 2.89 Å."}}, "hops": [{"hop": 1, "between": ["B", "B"], "largest_moves": "Ag by 2.7 Å", "r2SCAN_energies_along_it_eV": [0.0, 0.09, 0.29, 0.46, 0.44, 0.29, 0.09, 0.0], "is_the_highest": true}, {"hop": 2, "between": ["B", "B"], "largest_moves": "Zn by 2.9 Å", "r2SCAN_energies_along_it_eV": [0.0, 0.09, 0.24, 0.36, 0.35, 0.24, 0.09, 0.0]}], "a_sequence_of_hops_that_repeats": [1, 2], "at_the_highest_saddle": "Nearest to the guest are 11 Ag at 2.58 to 3.04 Å.", "r2SCAN_top_of_the_lowest_path_found_that_passes_through_A_as_relaxed_eV": 0.62}, "r2SCAN_as_relaxed_by_sites_in_the_supercell_eV": {"108": 0.46}, "structures": {"about": "The cells are the host's r²SCAN ones. The atoms are those within 4.5 Å of the guest, in Å from it, as r²SCAN relaxed them. The saddle needn't lie beside the lowest form.", "space_group": "Fm-3m (225)", "conventional_cell_ang": [[4.104, 0.0, 0.0], [0.0, 4.104, 0.0], [0.0, 0.0, 4.104]], "supercell_ang": [[0.0, -12.311, 0.0], [-12.311, 0.0, 0.0], [0.0, 0.0, -12.311]], "lowest_form": ["Zn 0.00 0.00 0.00", "Ag -2.03 0.00 -2.00", "Ag -2.03 -2.00 0.00", "Ag -2.03 0.00 2.00", "Ag -2.03 2.00 0.00", "Ag 0.01 2.02 -2.02", "Ag 0.01 -2.02 -2.02", "Ag 0.01 2.02 2.02", "Ag 0.01 -2.02 2.03", "Ag 2.05 -2.02 0.00", "Ag 2.05 0.00 -2.02", "Ag 2.05 0.00 2.02", "Ag 2.05 2.02 0.00", "Ag 0.02 0.00 -4.11", "Ag 0.02 -4.11 0.00", "Ag 0.02 4.11 0.00", "Ag 0.02 0.00 4.11", "Ag 4.14 0.00 0.00"], "highest_saddle": ["Zn 0.00 0.00 0.00", "Ag -2.17 1.00 1.00", "Ag 1.85 -2.00 0.06", "Ag 1.85 0.06 -2.00", "Ag -0.22 -1.97 -1.97", "Ag 1.86 2.10 0.05", "Ag 1.86 0.05 2.10", "Ag -0.23 -1.91 2.08", "Ag -0.23 2.08 -1.91", "Ag -2.25 0.12 -1.87", "Ag -2.25 -1.87 0.12", "Ag -0.05 2.15 2.15", "Ag 3.90 0.05 0.05", "Ag -0.23 0.07 -4.02", "Ag -0.23 -4.02 0.07", "Ag -0.22 4.13 0.07", "Ag -0.22 0.07 4.13", "Ag -4.49 0.02 0.02"]}, "warnings_in_any_run_including_those_set_aside": {"cutoff_below_recommended": "The cutoff of 420 eV is below the recommended 500 eV."}, "run_times": ["a stretch of the search, which is many r²SCAN relaxations and elastic bands, in our DFT code, 2 runs (107 atoms): 2,626 to 6,154 s each on 32 vCPUs (AMD EPYC).", "r²SCAN single point, at the higher cutoff and on the finer mesh, in our DFT code, 4 runs (107 atoms): 369 to 557 s each on 16 vCPUs (AMD EPYC).", "r²SCAN relaxation and single point of a cell without the pair, in our DFT code, 3 runs (107 to 108 atoms): 522 to 624 s each on 16 vCPUs (AMD EPYC)."]}